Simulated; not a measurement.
{"formula": "YTiIr2Al", "space_group": "I-4m2", "property": "plasma frequency and Fermi velocity", "method": {"name": "r²SCAN", "program": "The DFT code and BoltzTraP2 26.3.1", "known_error": "In our tests on 28 metals, its plasma frequencies missed the measured ones by 13% in the median and were mostly too high, most of all in the magnets Fe and FeSn, at 1.7 and 2.6 times the measured."}, "notes": ["BoltzTraP2 interpolated the bands from 187 irreducible k-points. The sums over the Fermi surface are at 300 K, without spin–orbit coupling. The plasma frequency is Drude's, unscreened. All electrons are taken to have one mean free path λ, which isn't calculated. Correlations that make electrons heavier are left out."], "values": {"plasma_frequency_eV": 3.63, "rms_fermi_velocity_1e5_m_per_s": 3.53, "resistivity_times_mean_free_path_1e-16_ohm_m2": 14.3, "lowest_plasma_frequency_eV": 3.29, "highest_plasma_frequency_eV": 3.79, "resistivity_times_mean_free_path_along_best_axis_1e-16_ohm_m2": 12.7, "resistivity_times_mean_free_path_along_worst_axis_1e-16_ohm_m2": 19.5}, "structure": {"cell": {"a": 4.021, "c": 11.392}, "sites": [["Y", "2a", 0, 0, 0], ["Ti", "2c", 0, 0.5, 0.25], ["Ir", "4e", 0, 0, 0.3852], ["Al", "2d", 0, 0.5, 0.75]], "relaxed_in": "r²SCAN", "starting_structure": "a calculated one from the Alexandria database"}, "ground_state": {"method": "r²SCAN", "program": "dft", "energy_above_hull_meV_per_atom": 25, "magnetic_order": "none"}, "notes_on_the_results": {"notes": ["The plasma frequency is 3.79 eV in the ab plane and 3.29 along c, with a root mean square of 3.63. On their own k-mesh, these sums have 0.74 states per eV and atom at the Fermi level.", "The resistivity times λ is 12.7 × 10⁻¹⁶ Ω m² in the ab plane and 19.5 along c, with a harmonic mean of 14.3."]}, "run_times": {"this_property": ["r²SCAN single point with band energies, 3 runs (5 atoms, 512 k-points): from 11 s (bands at 87 k-points) to 25 s (bands at 320 k-points) on 4 vCPUs (AMD EPYC), summing to 52 s.", "BoltzTraP2, band interpolation and Boltzmann transport, 2 runs (5 atoms, 5 bands): 5 s (87 irreducible k-points) and 6 s (187 irreducible k-points) on 4 vCPUs (AMD EPYC).", "Together these used 4.2 vCPU-minutes."]}}